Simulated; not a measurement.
{"formula": "AgCr3O8", "space_group": "C2/m", "property": "phonon spectrum", "method": {"name": "harmonic phonons by finite displacements in r²SCAN+U", "program": "The DFT code for the forces and phonopy 4.13 for the interpolation, with our own scripts for the force constants and sums", "known_error": "In our tests of r²SCAN on magnetic insulators, mostly with a U, the highest optical frequency at Γ, without any longitudinal shift, was typically 1% from the measured one and at worst 35% (17 crystals), and the entropy, which lacks the spins' part, up to 22% too low (4)."}, "notes": ["The force constants are from frozen waves at 8 distinct wavevectors, on a superlattice that is at least 10 Å across.", "Its magnetic state has less symmetry than its space group, as has any distortion that comes with it, which can split modes, and where it makes two kinds of one named point, the softer is listed.", "The LO–TO splitting is from Born charges and ε∞ found by perturbation theory with PBEsol+U, on the crystal as relaxed in PBEsol+U, with a U of 2.8 eV on Cr, so the longitudinal modes and the highest frequency are less sure than the rest.", "The optical frequencies at Γ are without the shift of the longitudinal modes.", "The sums over the modes are given whether or not the crystal survives to each temperature, and leave out anharmonicity, thermal expansion and the spins' part.", "An instability between the calculated wavevectors could be missed, as could a weak one to a uniform strain.", "The Debye temperature is that of a Debye spectrum with the same mean frequency, and can lie far from the usual one, which rests on the sound waves.", "The dispersion's lines are in the reciprocal axes of the conventional cell, and run from Γ up to the wave that doubles the primitive cell. A point with * is interpolated, which is least sure for the lowest branches, and can make a real mode imaginary. At ζ = 0 the longitudinal modes have their shift for that direction. The moments make some equivalent directions unlike. Each line is only one of those, and its indices don't say which.", "Wavevectors q are in the reciprocal axes of the conventional cell.", "The remaining notes are on the crystal's structure and ground state.", "In our tests on oxides, the gap in r²SCAN with a U missed measured ones by 0.5 eV on average, and was about as often too wide as too narrow.", "r²SCAN+U can choose the wrong magnetic order, or give one to a crystal that really has none."], "structure": {"cell": {"a": 8.457, "b": 5.49, "c": 6.89, "beta": 92.21}, "sites": [["Ag", "2a", 0, 0, 0], ["Cr", "2c", 0, 0, 0.5], ["Cr", "4i", 0.3524, 0, 0.2784], ["O", "4i", 0.2248, 0, 0.4511], ["O", "4i", 0.261, 0, 0.0707], ["O", "8j", 0.0348, 0.2481, 0.7036]], "relaxed_in": "r²SCAN+U (U = 1 eV on Cr)", "starting_structure": "a calculated one from the Materials Project"}, "values": {"has_imaginary_modes": false, "highest_frequency_cm-1": 998, "optical_frequencies_at_gamma_cm-1": [71, 105, 111, 120, 129, 152, 162, 179, 220, 231, 239, 280, 293, 304, 361, 365, 374, 378, 399, 401, 413, 419, 432, 448, 468, 789, 808, 818, 847, 893, 931, 965, 985], "highest_longitudinal_frequency_at_gamma_cm-1": 990, "frequencies_at_zone_boundary_cm-1": {"q = (1, 0, 1/2)": [47, 74, 95, 102, 102, 105, 137, 139, 156, 193, 208, 211, 214, 255, 255, 292, 302, 325, 338, 363, 368, 380, 410, 422, 431, 435, 469, 470, 794, 825, 843, 869, 901, 957, 967, 998], "q = (0, 0, 1/2)": [49, 53, 56, 75, 80, 104, 111, 138, 146, 178, 200, 203, 219, 238, 280, 295, 308, 345, 377, 380, 380, 399, 402, 412, 423, 432, 450, 477, 785, 812, 819, 848, 922, 927, 987, 996], "q = (1, 0, 0)": [52, 57, 57, 96, 108, 114, 146, 160, 172, 185, 195, 211, 220, 249, 258, 268, 310, 334, 346, 361, 366, 383, 409, 414, 431, 444, 468, 469, 798, 821, 844, 872, 899, 952, 978, 992], "q = (1/2, 1/2, 0)": [58, 67, 78, 108, 112, 129, 146, 154, 178, 197, 225, 226, 228, 249, 252, 268, 293, 322, 335, 366, 369, 391, 403, 432, 441, 442, 450, 462, 807, 821, 826, 894, 895, 963, 970, 980], "q = (1/2, 1/2, 1/2)": [63, 75, 80, 98, 109, 124, 142, 164, 191, 194, 209, 225, 227, 256, 264, 266, 289, 324, 336, 358, 371, 392, 404, 433, 435, 443, 456, 458, 804, 827, 828, 878, 901, 957, 974, 984]}, "dispersion_cm-1": {"(ζ, 0, 0)": {"ζ = 0": [0, 0, 0, 71, 105, 111, 120, 129, 152, 162, 179, 220, 231, 239, 292, 293, 304, 361, 365, 375, 378, 399, 401, 413, 422, 432, 448, 479, 789, 808, 847, 864, 907, 931, 978, 985], "ζ = 1/2*": [40, 45, 70, 82, 96, 114, 118, 146, 162, 176, 183, 221, 225, 242, 250, 301, 326, 336, 358, 360, 376, 391, 401, 411, 427, 438, 464, 474, 793, 815, 844, 870, 899, 946, 975, 991], "ζ = 1": [52, 57, 57, 96, 108, 114, 146, 160, 172, 185, 195, 211, 220, 249, 258, 268, 310, 334, 346, 361, 366, 383, 409, 414, 431, 444, 468, 469, 798, 821, 844, 872, 899, 952, 978, 992]}, "(0, ζ, 0)": {"ζ = 0": [0, 0, 0, 75, 105, 111, 120, 129, 152, 162, 179, 220, 231, 239, 281, 304, 318, 361, 365, 374, 379, 399, 401, 413, 419, 448, 450, 468, 808, 818, 847, 893, 910, 931, 965, 985], "ζ = 1/2*": [62, 69, 80, 109, 110, 129, 157, 159, 175, 186, 215, 217, 227, 243, 261, 286, 295, 314, 343, 361, 372, 380, 412, 422, 439, 440, 457, 461, 804, 819, 838, 890, 905, 957, 973, 975], "ζ = 1": [52, 57, 57, 96, 108, 114, 146, 160, 172, 185, 195, 211, 220, 249, 258, 268, 310, 334, 346, 361, 366, 383, 409, 414, 431, 444, 468, 469, 798, 821, 844, 872, 899, 952, 978, 992]}, "(0, 0, ζ)": {"ζ = 0": [0, 0, 0, 71, 105, 111, 126, 129, 152, 162, 179, 221, 231, 239, 281, 293, 304, 361, 365, 378, 379, 399, 401, 413, 423, 432, 448, 476, 789, 808, 820, 847, 921, 931, 985, 988], "ζ = 1/4*": [30, 31, 47, 65, 97, 113, 116, 136, 143, 172, 188, 215, 225, 239, 281, 294, 306, 351, 373, 379, 380, 399, 401, 412, 423, 432, 449, 476, 787, 810, 820, 848, 921, 929, 985, 992], "ζ = 1/2": [49, 53, 56, 75, 80, 104, 111, 138, 146, 178, 200, 203, 219, 238, 280, 295, 308, 345, 377, 380, 380, 399, 402, 412, 423, 432, 450, 477, 785, 812, 819, 848, 922, 927, 987, 996]}}, "density_of_states": {"bin_width_cm-1": 50, "percent_of_modes": [1, 9, 10, 9, 9, 7, 7, 9, 11, 5, 0, 0, 0, 0, 0, 1, 7, 4, 2, 7]}, "mean_frequency_cm-1": 402, "mean_frequency_by_element_cm-1": {"Ag": 92, "Cr": 393, "O": 444}, "debye_temperature_of_the_mean_frequency_K": 771, "widest_gap_cm-1": 302, "branch_groups": [{"branches": 28, "range_cm-1": [0, 483], "kinetic_energy_percent": {"O": 64, "Cr": 25, "Ag": 11}}, {"branches": 8, "range_cm-1": [785, 998], "kinetic_energy_percent": {"O": 76, "Cr": 24}}], "zero_point_energy_meV_per_atom": 74.7, "vibrational_free_energy_meV_per_atom": {"50 K": 74, "100 K": 73, "200 K": 62, "298 K": 45, "600 K": -42, "1000 K": -211}, "vibrational_entropy_J_per_K_mol_atoms": {"50 K": 1.8, "100 K": 5.7, "200 K": 13.6, "298 K": 20.1, "600 K": 34.4, "1000 K": 46.3}, "isochoric_heat_capacity_J_per_K_mol_atoms": {"50 K": 3.4, "100 K": 8.2, "200 K": 14.6, "298 K": 18.1, "600 K": 22.5, "1000 K": 24.0}, "isochoric_specific_heat_at_298_K_J_per_g_K": 0.554, "mean_on_site_force_constant_N_per_m": {"Ag": 70, "Cr": 724, "O": 261}, "rms_displacement_along_one_axis_at_298_K_Å": {"Ag": 0.117, "Cr": 0.08, "O": 0.11}, "rms_displacement_along_one_axis_at_0_K_Å": {"Ag": 0.045, "Cr": 0.039, "O": 0.062}, "rms_displacement_by_axis_at_298_K_Å": {"Ag": {"a": 0.111, "b": 0.14, "c": 0.095}, "Cr": {"a": 0.077, "b": 0.078, "c": 0.085}, "O": {"a": 0.109, "b": 0.11, "c": 0.111}}}, "ground_state": {"method": "r²SCAN+U", "program": "dft", "energy_above_hull_meV_per_atom": 0, "magnetic_order": "antiferromagnetic"}, "notes_on_the_results": {"notes": ["The zone's boundary is listed only where a wave doubles the cell. The softest mode there has 79% of its kinetic energy on Ag and 17% on O, and moves the atoms mostly along b. Ag moves furthest.", "The forces are those of its calculated antiferromagnetic order at 0 K."]}, "run_times": {"this_property": ["r²SCAN+U single point, 178 runs (spin-polarised): from 32 s (24 atoms, 96 k-points) to 2.4 min (48 atoms, 48 k-points) on 16 vCPUs (AMD EPYC), summing to 4.1 h.", "PBEsol+U single point, 2 runs (24 atoms, spin-polarised): 11 s (36 k-points) and 28 s (140 k-points) on 16 vCPUs (AMD EPYC).", "PBEsol+U relaxation (24 atoms, 36 k-points, spin-polarised, 7 steps): 20 s on 16 vCPUs (AMD EPYC).", "PBEsol+U single point with band energies, 3 runs (24 atoms, 140 k-points, spin-polarised): from 28 s (bands at 15 k-points) to 45 s (bands at 102 k-points) on 16 vCPUs (AMD EPYC), summing to 1.8 min.", "PBEsol+U DFPT permittivity and Born charges with their ground state (24 atoms, 72 k-points, further k-points of its own for the field's response, spin-polarised): 2.6 min on 16 vCPUs (AMD EPYC).", "phonopy, phonon spectrum and thermal properties from given force constants (12 atoms): 5 s on 4 vCPUs (AMD EPYC).", "phonopy, phonon density of states from given force constants (12 atoms): 2 s on 4 vCPUs (AMD EPYC).", "phonopy, phonon dispersion from given force constants (12 atoms): 1 s on 4 vCPUs (AMD EPYC).", "Together these used 67 vCPU-hours."]}}